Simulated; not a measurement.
{"formula": "TaCoIrZn", "space_group": "F-43m", "property": "Mössbauer parameters", "of": {"nucleus": "193Ir"}, "method": {"name": "r²SCAN", "program": "dft", "known_error": "These runs use the DFT code's usual PAW data, as the ground state did."}, "notes": ["The hyperfine field rests on the calculated magnetic order, leaves out its orbital and dipolar parts, which can be as large, and isn't given as a value. It has hardly been tested at this nucleus, and may be several times off.", "Spin–orbit coupling is left out, which can move the gradients at and beside Ta and Ir. In our tests it moved some heavy elements' by next to nothing, and Bi's in Bi₂Se₃ by over half.", "The gradients are those of the magnetic state, whose order, uneven filling of the orbitals or slight distortion can give a site a gradient or an asymmetry that the structure's symmetry forbids.", "The remaining notes are on the crystal's structure and ground state.", "r²SCAN can give a metal moments that are too large, or that the real one lacks, and can choose the wrong order."], "caution": "The crystal's structure or ground state is in some doubt; see the notes after the results.", "values": {"sites": {"Ir": {"isomer_shift_mm_per_s": 1.2, "quadrupole_splitting_mm_per_s": -0.14, "Vzz_1e21_V_per_m2": -0.89, "asymmetry": 0, "Vzz_axis": "along ⟨100⟩", "contact_hyperfine_field_T": null}}}, "structure": {"cell": {"a": 6.087}, "sites": [["Ta", "4a", 0, 0, 0], ["Co", "4c", 0.25, 0.25, 0.25], ["Ir", "4d", 0.75, 0.75, 0.75], ["Zn", "4b", 0.5, 0.5, 0.5]], "relaxed_in": "r²SCAN", "starting_structure": "a calculated one from the Open Quantum Materials Database"}, "ground_state": {"method": "r²SCAN", "program": "dft", "energy_above_hull_meV_per_atom": 0, "magnetic_order": "antiferromagnetic"}, "notes_on_the_results": {"notes": ["The parameters are for atoms at rest. Velocities are for the γ ray of 73 keV. The splitting has the sign of eQVzz, for the ground level's tabulated quadrupole moment Q of +751 mb (Stone, IAEA, INDC(NDS)-0833, 2021).", "At Ir, a coarser mesh of k-points changes the quadrupole splitting by 0.02 mm/s.", "At Ir the calculation gives a contact hyperfine field of size 26.5 T.", "By Löwdin's projections in the DFT code, Ir's d orbitals hold 8.10 electrons, and dxy + dx²−y² − (dxz + dyz)/2 − dz² is −0.01, with z along the axis of Vzz. These counts move charge from anions to cations, so they compare only between sites with like neighbours, and to about 0.03 electron. A positive imbalance makes Vzz more positive, but uneven p orbitals, which aren't counted, often outweigh it.", "The isomer shift is against Ir metal, from the density at the nucleus by a straight line that is fitted to the measured shifts of 7 sites. So few sites make the known error itself unsure, and five of them are complex ions, which we calculated in salts of our own choice.", "The structure's symmetry would allow no gradient at Ir, but the magnetic order, or a distortion too slight to be shown, breaks that symmetry.", "The remaining notes are on the crystal's structure and ground state.", "In its magnetic order, a distortion strains the crystal by up to 0.3%, which is averaged out in the structure that is given."]}, "run_times": {"this_property": ["r²SCAN single point with electric field gradients (8 atoms, 3,528 k-points, spin-polarised): 86 s on 16 vCPUs (Intel Xeon).", "r²SCAN single point with electric field gradients on a coarser k-mesh as a check (8 atoms, 1,694 k-points, spin-polarised): 4.2 min on 4 vCPUs (Intel Xeon).", "r²SCAN single point (8 atoms, 768 k-points, spin-polarised): 1.9 min on 4 vCPUs (AMD EPYC).", "Together these used 48 vCPU-minutes."]}}